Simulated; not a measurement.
{"formula": "LiGa(PO4)F", "space_group": "P-1", "property": "effective masses", "method": {"name": "r²SCAN without spin–orbit coupling or phonons, as the bare bands' conductivity masses, averaged over each edge's carriers at 300 K", "program": "The DFT code and BoltzTraP2 26.3.1", "known_error": "We have no test on bands as narrow as its holes', whose masses depend strongly on the functional, and whose real carriers often hop as small polarons, while in our tests the electrons' masses of 12 semiconductors were 8% off HSE06's."}, "notes": ["A carrier's mass is the harmonic mean over directions.", "The distance to the next band is the least at one k-point, among the states within 0.1 eV of the edge.", "The remaining notes are on the crystal's structure and ground state.", "The gap in r²SCAN is typically 20 to 30% too narrow, by our tests."], "values": {"electron_mass_mₑ": 0.53, "electron_masses_by_direction_mₑ": {"at 17° from the normal to the ac plane": 0.48, "at 19° from [1−11]": 0.54, "at 15° from a": 0.58}, "electron_density_of_states_mass_mₑ": 0.52, "effective_density_of_conduction_states_at_300_K_per_cm3": 9.5e+18, "conduction_bottom_at": "Γ", "distance_to_the_next_conduction_band_eV": 2.38, "hole_mass_mₑ": 4.3, "hole_masses_by_direction_mₑ": {"at 13° from b": 2.2, "at 20° from [111]": 4.5, "at 11° from [10−1]": 31}, "hole_density_of_states_mass_mₑ": 6.3, "effective_density_of_valence_states_at_300_K_per_cm3": 3.9e+20, "valence_top_at": "Γ", "distance_to_the_next_valence_band_eV": 0.15}, "structure": {"cell": {"a": 5.097, "b": 5.222, "c": 7.155, "alpha": 107, "beta": 108.61, "gamma": 98.35}, "sites": [["Li", "2i", 0.2729, 0.6195, 0.1959], ["Ga", "1a", 0, 0, 0], ["Ga", "1b", 0, 0, 0.5], ["P", "2i", 0.3216, 0.6441, 0.7614], ["O", "2i", 0.1152, 0.6655, 0.8826], ["O", "2i", 0.2551, 0.7909, 0.604], ["O", "2i", 0.3067, 0.3367, 0.6548], ["O", "2i", 0.3668, 0.2398, 0.0766], ["F", "2i", 0.1278, 0.934, 0.2637]], "relaxed_in": "r²SCAN", "starting_structure": "a calculated one from the Materials Project"}, "ground_state": {"method": "r²SCAN", "program": "dft", "energy_above_hull_meV_per_atom": 0, "magnetic_order": "none"}, "run_times": {"this_property": ["r²SCAN single point with band energies, 5 runs (16 atoms, 60 k-points): from 8 s (bands at 262 k-points) to 19 s (bands at 320 k-points) on 16 vCPUs (Intel Xeon), summing to 59 s.", "BoltzTraP2, band interpolation and Boltzmann transport (16 atoms, 5 bands, 692 irreducible k-points): 12 s on 4 vCPUs (AMD EPYC).", "Together these used 17 vCPU-minutes."]}}